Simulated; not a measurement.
{"formula": "TaV4Fe5", "space_group": "P4/mmm", "property": "plasma frequency and Fermi velocity", "method": {"name": "r²SCAN", "program": "The DFT code and BoltzTraP2 26.3.1", "known_error": "In our tests on 28 metals, its plasma frequencies missed the measured ones by 13% in the median and were mostly too high, most of all in the magnets Fe and FeSn, at 1.7 and 2.6 times the measured."}, "notes": ["BoltzTraP2 interpolated the bands from 6672 irreducible k-points. The sums over the Fermi surface are at 300 K, without spin–orbit coupling. The plasma frequency is Drude's, unscreened. All electrons are taken to have one mean free path λ, which isn't calculated. Correlations that make electrons heavier are left out.", "These are the figures of the magnetic order that is given, and can change much with that order.", "The remaining notes are on the crystal's structure and ground state.", "r²SCAN puts the magnetic metals Cr, Fe and Co too low in energy beside many of their compounds, so one that has been made can seem unstable, most of all where that element is among its competing phases.", "r²SCAN can give a metal moments that are too large, or that the real one lacks, and can choose the wrong order."], "structure": {"cell": {"a": 2.947, "c": 14.966}, "sites": [["Ta", "1a", 0, 0, 0], ["V", "2g", 0, 0, 0.2056], ["V", "2g", 0, 0, 0.4019], ["Fe", "1d", 0.5, 0.5, 0.5], ["Fe", "2h", 0.5, 0.5, 0.1132], ["Fe", "2h", 0.5, 0.5, 0.3045]], "relaxed_in": "r²SCAN", "starting_structure": "a calculated one from the Alexandria database"}, "values": {"plasma_frequency_eV": 4.27, "rms_fermi_velocity_1e5_m_per_s": 3.39, "resistivity_times_mean_free_path_1e-16_ohm_m2": 9.89, "lowest_plasma_frequency_eV": 3.34, "highest_plasma_frequency_eV": 4.67, "resistivity_times_mean_free_path_along_best_axis_1e-16_ohm_m2": 8.5, "resistivity_times_mean_free_path_along_worst_axis_1e-16_ohm_m2": 14.7, "spin_polarisation_of_current_percent": 53}, "ground_state": {"method": "r²SCAN", "program": "dft", "energy_above_hull_meV_per_atom": 87, "magnetic_order": "ferrimagnetic"}, "notes_on_the_results": {"notes": ["The plasma frequency is 4.67 eV in the ab plane and 3.34 along c, with a root mean square of 4.27.", "The resistivity times λ is 8.50 × 10⁻¹⁶ Ω m² in the ab plane and 14.7 along c, with a harmonic mean of 9.89.", "The mean plasma frequency is 3.74 eV for the majority spin and 2.07 eV for the minority spin, which add in squares. In these sums the two spins have 0.50 and 0.30 states per eV and atom, with root-mean-square velocities of 3.74 and 2.68 × 10⁵ m/s. With one relaxation time, the current's spin polarisation is 53%, in favour of the majority spin."]}, "run_times": {"this_property": ["r²SCAN single point with band energies, 29 runs (10 atoms, 676 k-points, spin-polarised): from 15 s (bands at 156 k-points) to 37 s (bands at 390 k-points) on 16 vCPUs (AMD EPYC), summing to 13 min.", "BoltzTraP2, band interpolation and Boltzmann transport, 5 runs (10 atoms): from 7 s (20 bands, 77 irreducible k-points) to 59 s (21 bands, 2,604 irreducible k-points) on 4 vCPUs (AMD EPYC), summing to 96 s.", "BoltzTraP2, band interpolation and Boltzmann transport (10 atoms, 21 bands, 6,672 irreducible k-points): 3.9 min on 32 vCPUs (AMD EPYC).", "Together these used 5.6 vCPU-hours."]}}